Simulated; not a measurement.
{"formula": "NaV(SO4)2", "space_group": "R-3", "property": "effective masses", "method": {"name": "r²SCAN+U without spin–orbit coupling or phonons, as the bare bands' conductivity masses, averaged over each edge's carriers at 300 K", "program": "The DFT code and BoltzTraP2 26.3.1"}, "notes": ["A carrier's mass is the harmonic mean over directions.", "The distance to the next band is the least at one k-point, among the states within 0.1 eV of the edge.", "A density-of-states mass is that of one band with both spins which would hold as many carriers.", "The moments are held in their order, which a real crystal may have lost at 300 K. Another order, even of nearly the same energy, can halve or double a heavy mass.", "Values are capped at 50 mₑ. A heavier mass is only rough, and the interpolation's noise can make it far too light.", "These masses can depend strongly on the U, and with the same U two codes differed by a quarter in one of our tests. Real carriers in such a crystal may hop as small polarons, which are left out.", "Coordinates of k are in the reciprocal axes of the conventional cell.", "The remaining notes are on the crystal's structure and ground state.", "In our tests on oxides, the gap in r²SCAN with a U missed measured ones by 0.5 eV on average, and was about as often too wide as too narrow.", "r²SCAN+U can choose the wrong magnetic order, or give one to a crystal that really has none."], "caution": "Some of these results are doubtful; see the notes after them.", "values": {"electron_mass_mₑ": 17, "electron_masses_by_direction_mₑ": {"in the ab plane": 12, "along c": "over 50"}, "electron_density_of_states_mass_mₑ": 6.4, "effective_density_of_conduction_states_at_300_K_per_cm3": 4.1e+20, "conduction_bottom_at": "Γ", "distance_to_the_next_conduction_band_of_its_spin_eV": 1.96, "distance_to_the_conduction_bottom_of_the_other_spin_eV": 1.32, "hole_mass_mₑ": 6.2, "hole_masses_by_direction_mₑ": {"in the ab plane": 4.2, "along c": "over 50"}, "hole_density_of_states_mass_mₑ": 8.7, "effective_density_of_valence_states_at_300_K_per_cm3": 6.5e+20, "valence_top_at": "zone-boundary point k = (0, 0.5, 1)", "distance_to_the_next_valence_band_of_its_spin_eV": 0.12, "distance_to_the_valence_top_of_the_other_spin_eV": 1.45}, "structure": {"cell": {"a": 4.751, "c": 21.936}, "sites": [["Na", "3a", 0, 0, 0], ["V", "3b", 0, 0, 0.5], ["S", "6c", 0, 0, 0.2444], ["O", "6c", 0, 0, 0.3104], ["O", "18f", 0.0212, 0.3048, 0.2212]], "relaxed_in": "r²SCAN+U (U = 1 eV on V)", "starting_structure": "a calculated one from the Alexandria database"}, "ground_state": {"method": "r²SCAN+U", "program": "dft", "energy_above_hull_meV_per_atom": 18, "magnetic_order": "ferromagnetic", "kind_of_order_is_decided_in_this_method": false}, "notes_on_the_results": {"notes": ["Electrons, whose edge lies at Γ: 12.1 mₑ in the ab plane and 110 along c, with a harmonic mean of 17.2. Their density-of-states mass, that of one band with both spins which would hold as many carriers as all their valleys do, is 6.40 mₑ. At the edge's own wavevector, the next band of its spin lies 2.15 eV higher. Among the states within 0.1 eV of the edge, that vertical distance falls to about 1.96 eV. The other spin's edge lies about 1.32 eV higher.", "Holes, whose edge lies at the zone-boundary point k = (0, 0.5, 1): 4.24 mₑ in the ab plane and 99 along c, with a harmonic mean of 6.22. Their density-of-states mass, that of one band with both spins which would hold as many carriers as all their valleys do, is 8.73 mₑ. At the edge's own wavevector, the next band of its spin lies 0.35 eV lower. Among the states within 0.1 eV of the edge, that vertical distance falls to about 0.12 eV. The other spin's edge lies about 1.45 eV lower.", "The gap of these bands, 1.72 eV, is well under HSE06's, 3.41, but HSE06 can overstate the gaps of such compounds, so either may be the nearer.", "The remaining notes are on the crystal's structure and ground state.", "The crystal lies 18 meV per atom above another structure of this formula, a measured one (COD 1559539) in space group C2/m.", "The magnetic order is undecided, since the lowest states are too close to rank with confidence."], "on_the_method": {"known_error": "We have no test on magnets or on bands as narrow as its electrons' and holes', whose masses depend strongly on the functional and the U, and whose real carriers often hop as small polarons."}}, "run_times": {"this_property": ["r²SCAN+U single point with band energies, 4 runs (12 atoms, 256 k-points, spin-polarised): from 11 s (bands at 68 k-points) to 27 s (bands at 320 k-points) on 16 vCPUs (Intel Xeon), summing to 64 s.", "BoltzTraP2, band interpolation and Boltzmann transport (12 atoms, 3 bands, 335 irreducible k-points): 4 s on 4 vCPUs (Intel Xeon).", "Together these used 17 vCPU-minutes."]}}